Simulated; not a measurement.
{"series": "Monolayers with SH on the site of an atom", "what_changes": "the host", "about": "These values are gathered from the members' own records, and the series may have further members that aren't given here. A pair of members is compared in the methods that have both. The methods disagree on it if two put it in opposite orders, each by more than any stated margin, and it's otherwise too close to tell if one is within that margin. Signs are counted likewise. A percentage is null where the mean size is within the margin. Agreement between methods doesn't show that they're right.", "quantities": [{"quantity": "the neutral defect's formation energy, with every element from its own phase, in eV", "methods_and_checks": ["Plane-wave DFT, of single defects or pairs in free-standing monolayers, in cells of 72 to 252 sites at Γ, with no spin–orbit coupling. Each charge's lowest shape and spin was searched for, and charged cells are corrected to a lone defect. HSE06, r²SCAN+rVV10 and rev-vdW-DF2 are relaxed on their own lattices. The screened hybrid, whose exact exchange follows the sheet's screening, is a single point on HSE06's structure. X_Y is X on a site of Y, v a vacancy, ad an adatom and i an interstitial. The levels missed their lab check, by about 15% of the gap against 12 that were measured on substrates, and ordered those no better than chance. HSE06's type of doping was right in 24 of 26 cases. No formation energy was checked against a measurement."], "members": [{"member": "SH_P in phosphorene", "HSE06": 0.4, "r²SCAN+rVV10": 0.35, "rev-vdW-DF2": 0.29}, {"member": "SH_As in arsenene", "HSE06": 0.1, "r²SCAN+rVV10": 0.06, "rev-vdW-DF2": 0.04}, {"member": "SH_Sb in antimonene", "note": "The defect bends or strains the whole cell, so its energies depend on the cell's size, and a substrate would change them.", "HSE06": 0.21, "r²SCAN+rVV10": 0.15, "rev-vdW-DF2": 0.14}], "agreement": {"margin": 0.1, "all methods": {"on_each_member's_sign": {"agree": 2, "disagree": 0, "too_close_to_tell": 1}, "on_each_pair's_order": {"agree": 2, "disagree": 0, "too_close_to_tell": 1}}, "r²SCAN+rVV10 against HSE06": {"on_each_member's_sign": {"agree": 2, "disagree": 0, "too_close_to_tell": 1}, "on_each_pair's_order": {"agree": 2, "disagree": 0, "too_close_to_tell": 1}, "mean_difference": -0.05, "mean_absolute_difference_as_percent_of_the_mean_size": 21.1, "mean_absolute_difference_in_changes_between_members_as_percent_of_their_mean_size": 6.7}, "rev-vdW-DF2 against HSE06": {"on_each_member's_sign": {"agree": 2, "disagree": 0, "too_close_to_tell": 1}, "on_each_pair's_order": {"agree": 2, "disagree": 0, "too_close_to_tell": 1}, "mean_difference": -0.08, "mean_absolute_difference_as_percent_of_the_mean_size": 33.8, "mean_absolute_difference_in_changes_between_members_as_percent_of_their_mean_size": 16.7}}}]}